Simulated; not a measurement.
{"formula": "InAsO4·H2O", "space_group": "P-1", "property": "effective masses", "method": {"name": "r²SCAN without spin–orbit coupling or phonons, as the bare bands' conductivity masses, averaged over each edge's carriers at 300 K", "program": "The DFT code and BoltzTraP2 26.3.1", "known_error": "We have no test on bands as narrow as its holes', whose masses depend strongly on the functional, and whose real carriers often hop as small polarons, while in our tests the electrons' masses of 12 semiconductors were 8% off HSE06's."}, "notes": ["A carrier's mass is the harmonic mean over directions.", "The distance to the next band is the least at one k-point, among the states within 0.1 eV of the edge.", "Coordinates of k are in the reciprocal axes of the conventional cell.", "The remaining notes are on the crystal's structure and ground state.", "The gap in r²SCAN is typically 20 to 30% too narrow, by our tests."], "values": {"electron_mass_mₑ": 0.39, "electron_masses_by_direction_mₑ": {"at 24° from [01−1]": 0.34, "at 16° from [1−1−1]": 0.39, "at 13° from [111]": 0.43}, "electron_density_of_states_mass_mₑ": 0.38, "effective_density_of_conduction_states_at_300_K_per_cm3": 5.9e+18, "conduction_bottom_at": "Γ", "distance_to_the_next_conduction_band_eV": 2.58, "hole_mass_mₑ": 4.4, "hole_masses_by_direction_mₑ": {"at 3° from b": 1.9, "at 17° from [101]": 11, "at 15° from [10−1]": 16}, "hole_density_of_states_mass_mₑ": 5.1, "effective_density_of_valence_states_at_300_K_per_cm3": 2.9e+20, "valence_top_at": "zone-boundary point k = (0.5, 0, −0.5)", "distance_to_the_next_valence_band_eV": 0.35}, "structure": {"cell": {"a": 5.522, "b": 5.707, "c": 6.715, "alpha": 98.67, "beta": 94.57, "gamma": 107.32}, "sites": [["In", "2i", 0.1328, 0.2271, 0.219], ["H", "2i", 0.3927, 0.8622, 0.2608], ["H", "2i", 0.428, 0.8834, 0.7905], ["As", "2i", 0.2367, 0.3795, 0.7432], ["O", "2i", 0.0557, 0.262, 0.5194], ["O", "2i", 0.1453, 0.1522, 0.889], ["O", "2i", 0.1831, 0.6417, 0.8548], ["O", "2i", 0.4177, 0.0416, 0.2703], ["O", "2i", 0.4459, 0.5661, 0.2607]], "relaxed_in": "r²SCAN", "starting_structure": "a measured one from the Crystallography Open Database"}, "ground_state": {"method": "r²SCAN", "program": "dft", "energy_above_hull_meV_per_atom": 0, "magnetic_order": "none"}, "run_times": {"this_property": ["r²SCAN single point with band energies, 5 runs (18 atoms, 48 k-points): from 11 s (bands at 245 k-points) to 14 s (bands at 320 k-points) on 16 vCPUs (AMD EPYC), summing to 63 s.", "BoltzTraP2, band interpolation and Boltzmann transport (18 atoms, 3 bands, 648 irreducible k-points): 9 s on 4 vCPUs (AMD EPYC).", "Together these used 17 vCPU-minutes."]}}